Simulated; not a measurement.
{"formula": "Cs4PbBr6", "space_group": "R-3c", "property": "relaxed structure and ground state", "method": {"name": "MS2", "program": "VASP 6.6.1", "in_general": "The crystal is relaxed with density functional theory in VASP, a plane-wave PAW code, using MS2, a meta-GGA functional, with spin. DFT starts from a learned potential's guess (PET-MAD or PET-OMat) where that lies near the starting structure, and from the starting structure too where the guess goes far. A few collinear magnetic orders are tried wherever a moment survives, and the relaxation keeps the starting symmetry unless such an order lowers it. All this is at 0 K, for perfectly ordered crystals, without zero-point energy, spin–orbit coupling, a Hubbard U or long-range dispersion forces. VASP gives the energies, forces and stresses, and our own optimiser moves the atoms and the cell, with the stress corrected for the finite cutoff. In our tests, runs on one structure settled in states up to 0.17 eV per atom apart, and volumes were up to 8% too small.", "caveats": ["Spin–orbit coupling, which is left out, may narrow this gap. In our tests on 186 insulators with lead, pooled over methods from PBE and r²SCAN to hybrids and G₀W₀, it took 0.3 eV off the gap in the median, and up to 1.4."]}, "values": {"volume_Å3_per_atom": 43.64, "density_g_per_cm3": 4.21, "formation_energy_eV_per_atom": -1.662, "band_gap_eV": 4.14, "least_direct_gap_eV": 4.14, "magnetic_order": "none"}, "structure": {"cell": {"a": 13.831, "c": 17.387}, "sites": [["Cs", "6a", 0, 0, 0.25], ["Cs", "18e", 0.3762, 0, 0.25], ["Pb", "6b", 0, 0, 0], ["Br", "36f", 0.0286, 0.1914, 0.3989]], "relaxed_in": "MS2", "starting_structure": "a measured one from the Crystallography Open Database", "before_relaxation": {"space_group": "R-3c", "cell": {"a": 13.722, "c": 17.299}, "sites": [["Cs", "6a", 0, 0, 0.25], ["Cs", "18e", 0.3751, 0, 0.25], ["Pb", "6b", 0, 0, 0], ["Br", "36f", 0.029, 0.1926, 0.3985]]}}, "measured": ["Measured at an unlisted temperature: a = 13.722 Å and c = 17.299 Å (Chemistry of Materials, 2017; COD 4002857). The relaxed volume is 2.1% larger. In the measured cell, the relaxed fractional coordinates put every atom within 0.02 Å of its measured place."], "notes_on_the_results": {"notes": ["Relaxed Cs₄PbBr₆: space group R-3c, 22 atoms in the primitive cell, 43.64 Å³ per atom, 4.21 g/cm³", "Neighbours: Cs1 has 6 Br at 3.58 Å [distorted CsBr₆ trigonal prism]. Cs2 has 8 Br at 3.71 to 3.84 Å. Pb has 6 Br at 3.03 Å [PbBr₆ octahedron]. Br has 1 Pb at 3.03 Å and 5 Cs at 3.58 to 3.84 Å.", "Formation energy: −1.662 eV per atom, from bcc Cs (space group Im-3m), fcc Pb (space group Fm-3m) and solid Br₂ (space group Cmce).", "Magnetism: no moments survive from a start with parallel spins.", "Band gap (MS2): 4.14 eV, direct, at Γ. The valence bands are as high at the zone-boundary point k = (0, 0, 1.5), to within 0.01 eV. Spin–orbit coupling, which is left out, may narrow this gap. In our tests on 186 insulators with lead, pooled over methods from PBE and r²SCAN to hybrids and G₀W₀, it took 0.3 eV off the gap in the median, and up to 1.4. Here k is in the reciprocal axes of the conventional cell."]}, "run_times": {"this_calculation": ["The learned potential PET-MAD, first guess at the structure, which DFT may not use (22 atoms): 13 s on 4 vCPUs (AMD EPYC).", "VASP, MS2 single point (22 atoms, 2×2×2 k-mesh, spin-polarised, light settings): 12 min on 4 vCPUs (AMD EPYC).", "The learned potential PET-OMat, finite-difference Hessian to precondition DFT's relaxation, 2 runs (22 atoms): 9 to 12 s each on 4 vCPUs.", "VASP, MS2 relaxation, 2 runs (22 atoms, 3 steps): 8.3 min (3×3×3 k-mesh) and 8.7 min (2×2×2 k-mesh) on 16 vCPUs (AMD EPYC).", "VASP, MS2 single point with band energies (22 atoms, 3×3×3 k-mesh, bands at 30 k-points): 13 min on 16 vCPUs (AMD EPYC).", "Together these used 8.8 vCPU-hours."]}}